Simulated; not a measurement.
{"formula": "SrIrP", "space_group": "P2_13", "property": "Seebeck coefficient against doping and temperature", "of": {"carriers": "electrons"}, "method": {"name": "Boltzmann equation at a constant relaxation time, on HSE06's bands with spin–orbit coupling, as our own script fitted them to its levels and r²SCAN's", "program": "The DFT code and BoltzTraP2 26.3.1", "known_error": "In our tests on five undoped semimetals at 300 K, it had the wrong sign in two, and missed the measured coefficients by 8 to 79 μV/K, while it gave another, Fe₂VAl, a false gap of about 1 eV. In later tests with the DFT code on ScAs and WSi₂, whose bands overlap by over 1 eV, it had the right signs, and missed their small coefficients by up to 7 μV/K. Our only test on a doped crystal whose bands overlap by over 0.1 eV in r²SCAN was Cu₃SbSe₄, which is really a semiconductor, and there it missed measured coefficients by up to 370 μV/K."}, "notes": ["Each mass is that of one parabolic band with as many electrons and the same conductivity or Seebeck coefficient. Those are of the electrons alone, and count the undoped crystal's own among them.", "While one sign of carrier conducts, the coefficient depends on how the relaxation time changes with energy, and not on its length. The second set of values has scattering in proportion to the density of states, which in doped crystals missed measurements by more, nearly always falling short, and sometimes had the wrong sign. Among undoped semimetals it had the measured sign in CoSi, NbP, NbAs, TaAs and ScAs, but on r²SCAN's bands not in Fe₂VAl.", "Doping only moves the Fermi level in the static crystal's bands, which is crude at 10²¹ per cm³. Phonon drag and polarons are left out, and whether the crystal can be so doped or so heated isn't calculated."], "caution": "Some of these results are doubtful; see the notes after them.", "values": {"net_doping_per_cm3": [1e+18, 1e+19, 1e+20, 1e+21], "seebeck_coefficient_microvolt_per_K": {"300 K": [4, 4, 4, 2], "600 K": [8, 8, 8, 5], "900 K": [11, 11, 11, 8]}, "seebeck_coefficient_with_scattering_by_density_of_states_microvolt_per_K": {"300 K": [-6, -6, -6, -8], "600 K": [-13, -13, -13, -14], "900 K": [-19, -19, -19, -18]}, "conductivity_over_relaxation_time_1e18_per_ohm_m_s": {"300 K": [140, 140, 130, 130], "600 K": [140, 140, 140, 130], "900 K": [140, 140, 140, 130]}, "undoped_seebeck_coefficient_microvolt_per_K": {"300 K": 4, "600 K": 8, "900 K": 11}, "undoped_seebeck_coefficient_with_scattering_by_density_of_states_microvolt_per_K": {"300 K": -6, "600 K": -13, "900 K": -19}, "undoped_conductivity_over_relaxation_time_1e18_per_ohm_m_s": {"300 K": 140, "600 K": 140, "900 K": 140}, "undoped_carriers_of_each_sign_per_cm3": {"300 K": 1.3e+21, "600 K": 1.3e+21, "900 K": 1.3e+21}, "fermi_level_above_the_conduction_band_bottom_eV": {"300 K": [0.36, 0.36, 0.37, 0.49], "600 K": [0.36, 0.37, 0.38, 0.49], "900 K": [0.37, 0.37, 0.38, 0.5]}, "conductivity_mass_in_electron_masses": {"300 K": [0.6, 0.6, 0.6, 0.59], "600 K": [0.6, 0.6, 0.6, 0.6], "900 K": [0.61, 0.61, 0.61, 0.61]}, "seebeck_mass_in_electron_masses": {"300 K": [0.85, 0.85, 0.84, 0.72], "600 K": [0.83, 0.83, 0.82, 0.69], "900 K": [0.79, 0.79, 0.78, 0.66]}, "overlap_of_these_bands_eV": 0.91}, "structure": {"cell": {"a": 6.341}, "sites": [["Sr", "4a", 0.1211, 0.1211, 0.1211], ["Ir", "4a", 0.4082, 0.4082, 0.4082], ["P", "4a", 0.84, 0.84, 0.84]], "relaxed_in": "r²SCAN", "starting_structure": "a calculated one from the Materials Project"}, "ground_state": {"method": "r²SCAN", "program": "dft", "energy_above_hull_meV_per_atom": 0, "magnetic_order": "none"}, "notes_on_the_results": {"notes": ["The bands are r²SCAN's, corrected by a fit to HSE06's own levels at 46 k-points. Near the edges the fit misses a point that is left out of it by about 8 meV, on average.", "The bands have an overlap of 0.91 eV, against an overlap of 0.85 eV in r²SCAN with spin–orbit coupling. A narrow gap or an overlap can change much with the method, and these results with it.", "Within 0.3 eV of their bottom, the conduction bands have minima at a point near k = (0.17, 0.02, 0.12) (12 valleys, with one spin) and at a point near k = (0.23, 0.15, 0) (12 valleys, with one spin). Here k is in the reciprocal axes of the conventional cell. Valleys with a barrier of under 15 meV between them count as one. Where the coupling parts the spins, a valley that is named for a point may lie beside it.", "BoltzTraP2 interpolated the bands from 631 k-points that symmetry leaves distinct, and misses further points in and around the overlap by about 4 meV.", "If the real crystal has a gap, even HSE06 may leave it too narrow or closed, since the structure was relaxed without one, which can move the bonds that set it.", "The undoped crystal's own electrons and holes change the coefficient by 10 μV/K or more up to 10²¹ per cm³ at 300 K, up to 10²¹ at 600 K and up to 10²¹ at 900 K, and the second set's often at heavier doping and lower temperature too. Those values, of which some even have their sign reversed, hang on the overlap, and on giving electrons and holes the same relaxation time.", "The undoped values hang on the overlap, and the coefficient above all on the assumption that electrons and holes have the same relaxation time. At 300, 600 and 900 K the two sets disagree even in its sign, so the bands alone don't settle it.", "No doping that was calculated gives the coefficient the carriers' own sign, so they have no power factor."]}, "run_times": {"this_property": ["r²SCAN+SOC single point with band energies, 14 runs (12 atoms, 250 k-points): from 21 s (bands at 22 k-points) to 60 s (bands at 79 k-points) on 16 vCPUs (AMD EPYC), summing to 12 min.", "Gaussian-process model of a hybrid's correction to the bands, 4 runs: 1 to 2 s each on 4 vCPUs (Intel Xeon), summing to 7 s.", "HSE06+SOC single point with band energies, 4 runs (12 atoms, 3×3×3 k-mesh, light settings): from 7.5 min (bands at 9 k-points) to 9.3 min (bands at 12 k-points) on 16 vCPUs (AMD EPYC), summing to 34 min.", "BoltzTraP2, band interpolation and Boltzmann transport (12 atoms, 20 bands, 631 irreducible k-points): 21 s on 4 vCPUs (Intel Xeon).", "BoltzTraP2, band interpolation and search for valleys (12 atoms, 20 bands, 631 irreducible k-points): 15 s on 4 vCPUs (Intel Xeon).", "Together these used 12 vCPU-hours."]}}